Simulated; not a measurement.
{"formula": "AgBi2SbTe4", "space_group": "P2/m", "property": "band gap", "method": {"name": "HSE06, without phonons or spin–orbit coupling", "program": "dft", "known_error": "In our tests HSE06 closed several narrow gaps, of up to 0.3 eV, and an optical one of 0.75 eV. A zero can also be false where the real crystal has a lower symmetry."}, "notes": ["The calculation keeps the crystal's symmetry, so it could miss a gap that needs orbitals or charges to order, or atoms to pair."], "caution": "The crystal's structure or ground state is in some doubt; see the notes after the results.", "structure": {"cell": {"a": 7.647, "b": 4.333, "c": 7.742, "beta": 108.35}, "sites": [["Ag", "1a", 0, 0, 0], ["Bi", "1f", 0, 0.5, 0.5], ["Bi", "1g", 0.5, 0, 0.5], ["Sb", "1e", 0.5, 0.5, 0], ["Te", "2m", 0.2486, 0, 0.7613], ["Te", "2n", 0.2414, 0.5, 0.2361]], "relaxed_in": "r²SCAN+rVV10", "starting_structure": "a calculated one from the Alexandria database"}, "values": {"band_gap_eV": 0.0, "band_gap_with_spin_orbit_eV": null}, "ground_state": {"method": "r²SCAN+rVV10", "program": "dft", "energy_above_hull_meV_per_atom": 103, "band_gap_eV": 0.0, "band_gap_with_spin_orbit_eV": 0.0, "magnetic_order": "none"}, "notes_on_the_results": {"notes": ["HSE06 with spin–orbit coupling wasn't run, since so plain a metal would have no gap with it either.", "The remaining notes are on the crystal's structure and ground state.", "Spin–orbit coupling takes the ground state's density of states at the Fermi level from 0.50 to 0.30 per eV per atom. So large a change may come from a sharp peak, and is then unreliable."]}, "run_times": {"this_property": ["HSE06 single point with band energies (8 atoms, 72 k-points, bands at 12 k-points): 25 s on 16 vCPUs (AMD EPYC).", "HSE06 single point (8 atoms, 72 k-points): 23 s on 16 vCPUs (Intel Xeon).", "Together these used 13 vCPU-minutes."]}}